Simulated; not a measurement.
{"formula": "Sn6SbTe3S2", "space_group": "C2/m", "property": "orbital make-up of the electronic states", "method": {"name": "r²SCAN+rVV10, with Löwdin's projections of the states", "program": "our DFT code", "known_error": "In our tests on 61 crystals, our DFT code and VASP agreed within 0.05 eV on a centre and 1 point on a share nine times in ten, but another choice of orbitals often changes a share by 10 to 60% of itself, and typically moves a centre by 0.1 eV, or by 0.3 for an early metal's d and 0.7 for a metal's p."}, "notes": ["Our DFT code projects the states on free atoms' orbitals, made orthogonal by Löwdin's method, and our own script averages over energy, so counts and shares are approximate.", "A shell's centre is the mean energy of the middle 80% of its filled states, over all its element's atoms, and its marks are the means around their 10% and 90% points. Its count includes its share of the bonds, so a formally empty shell has one too.", "Energies are from the Fermi level, and states are counted down to −17 eV. A shell may have gaps between its marks, so its centre is a mean and needn't be a level. Weight in a distant band can pull a mark far out, and the centre too.", "Densities of states are of both spins, and are converged to about 5%, except beside narrow peaks and in dips. Those at the Fermi level are averaged over about 0.1 eV, so beside a steep edge they take in its tail.", "The rest of the states lies in shells that aren't named, such as most elements' outer s, or in no orbital, as between the atoms.", "These states are calculated without spin–orbit coupling, which would split Sb 5p, Sn 5p and Te 5p."], "values": {"filled_shells": {"Sn 5s": {"electrons_per_atom": 1.8, "centre_eV": -6.29, "lower_mark_eV": -9.5, "upper_mark_eV": -1.1}, "Sn 5p": {"electrons_per_atom": 1.9, "centre_eV": null, "lower_mark_eV": null, "upper_mark_eV": -1.0}, "Sb 5s": {"electrons_per_atom": 1.6, "centre_eV": -9.36, "lower_mark_eV": -10.5, "upper_mark_eV": -4.6}, "Sb 5p": {"electrons_per_atom": 3.5, "centre_eV": -3.04, "lower_mark_eV": -7.6, "upper_mark_eV": -0.5}, "Te 5s": {"electrons_per_atom": 1.8, "centre_eV": -11.52, "lower_mark_eV": -12.4, "upper_mark_eV": -7.2}, "Te 5p": {"electrons_per_atom": 4.3, "centre_eV": -3.06, "lower_mark_eV": -6.7, "upper_mark_eV": -1.0}, "S 3p": {"electrons_per_atom": 4.6, "centre_eV": -3.51, "lower_mark_eV": -6.6, "upper_mark_eV": -1.3}}, "states_at_the_fermi_level_per_eV_per_atom": 0.33, "mean_states_per_eV_per_atom_in_ranges_from_the_fermi_level": {"−1.5 to 0 eV": 0.42, "−0.3 to 0 eV": 0.33, "0 to 0.3 eV": 0.26, "0 to 1.5 eV": 0.3}, "shares_at_the_fermi_level_percent": {"Sn 5p": 24, "Te 5p": 22, "Sn 5s": 22, "Sb 5p": 17, "S 3p": 9, "Te 5s": 2, "Sb 5s": 1, "the rest": 4}, "states_at_the_fermi_level_per_eV_per_atom_of_its_element": {"Sn 5s": 0.14, "Sn 5p": 0.16, "Sb 5s": 0.021, "Sb 5p": 0.67, "Te 5s": 0.021, "Te 5p": 0.29, "S 3p": 0.18}}, "structure": {"cell": {"a": 7.438, "b": 12.997, "c": 7.477, "beta": 109.55}, "sites": [["Sn", "4i", 0.262, 0, 0.7664], ["Sn", "8j", 0.2471, 0.1712, 0.2274], ["Sb", "2a", 0, 0, 0], ["Te", "2d", 0, 0.5, 0.5], ["Te", "4h", 0, 0.1597, 0.5], ["S", "4g", 0, 0.3257, 0]], "relaxed_in": "r²SCAN+rVV10", "starting_structure": "a calculated one from the Alexandria database"}, "ground_state": {"method": "r²SCAN+rVV10", "program": "our DFT code", "energy_above_hull_meV_per_atom": 72, "magnetic_order": "none"}, "notes_on_the_results": {"notes": ["Part of Sn 5p lies far down, among the s bands, which pull its lower mark down to −11.3 eV, and can pull its centre too, which comes out at −4.07 eV, so neither is given as a value.", "Within 1.5 eV of the Fermi level the density of states, per eV and atom and averaged over about 0.1 eV, is highest (0.62) at the upper end of that range. Within 1.5 eV of the Fermi level it is lowest (0.009) at +0.55 eV."]}, "run_times": {"this_property": ["Our DFT code, r²SCAN+rVV10 single point with density of states (12 atoms, 180 k-points, 1,210-point k-mesh for the density of states): 82 s on 16 vCPUs (Intel Xeon)."]}}